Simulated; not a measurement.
{"formula": "Mg2Cd2TeSe3", "space_group": "C2", "property": "point defect", "of": {"defect": "In on Cd's site"}, "method": {"name": "HSE06 supercell at one k-point, with the atoms held where r²SCAN+rVV10 left them after a search in PBEsol, and corrected for its size", "program": "VASP 6.6.1, with our DFT code for the band gap and the permittivities, and pydefect 0.10.1 for the correction", "known_error": "Twenty donors' levels were 0.13 eV from measured ones on average, but the eight deeper than 0.1 eV were 0.3 off and the worst 1.2."}, "notes": ["Charges from +1 to −1 were calculated, in a supercell of 48 atoms whose images lie 11.5 Å apart. There, at one mean-value k-point, away from Γ, VASP relaxed twelve defect structures with PBEsol, and then, with r²SCAN+rVV10, the best at each charge that the defect held. A relaxation stops, often at its first step in the second functional, once it is predicted to gain under 4 meV more in the first or 8 meV in the second, and that gain is counted. One that runs out of steps may have up to 50 meV left. The size correction (after Kumagai and Oba) uses a static permittivity of 8.2 to 8.3 by axis.", "Only the nearest neighbours are listed, so longer bonds may be left out.", "The remaining notes are on the crystal's structure and ground state.", "The gap in r²SCAN+rVV10 is typically 20 to 30% too narrow, by our tests.", "With spin–orbit coupling a gap in r²SCAN+rVV10 is usually too narrow, so it needn't be nearer the real one than the gap without."], "caution": "Some of these results are doubtful; see the notes after them.", "structure": {"cell": {"a": 13.672, "b": 6.128, "c": 6.129, "beta": 116.44}, "sites": [["Mg", "4c", 0.132, 0, 0.3975], ["Cd", "4c", 0.128, 0.4753, 0.8691], ["Te", "2a", 0, 0.7496, 0], ["Se", "2b", 0, 0.2245, 0.5], ["Se", "4c", 0.25, 0.2359, 0.2595]], "relaxed_in": "r²SCAN+rVV10", "starting_structure": "a calculated one from the Open Quantum Materials Database"}, "values": {"host_band_gap_eV": 2.38, "stable_charges": null, "transition_levels": [{"charges": "+1/0", "above_valence_band_eV": null, "below_conduction_band_eV": null}, {"charges": "0/-1", "above_valence_band_eV": null, "below_conduction_band_eV": null}]}, "ground_state": {"method": "r²SCAN+rVV10", "program": "our DFT code", "energy_above_hull_meV_per_atom": 49, "magnetic_order": "none"}, "notes_on_the_results": {"notes": ["VASP then ran HSE06 on four of the defect's structures and on the perfect cell, with the atoms held. Those are the states that were stable in r²SCAN or might become so, and the hybrid hasn't tested any other charge. The valence-band top is the perfect cell's highest level, moved by r²SCAN's step from its k-point to the true top, and the gap of 2.4 eV is HSE06's by our DFT code. These values leave out spin–orbit coupling, which narrows the ground state's gap by 0.15 eV.", "As the Fermi level rises through the gap, the defect's charge seems to go from +1 to 0, then −1. (+1/0) isn't settled: at a charge of 0, the study in r²SCAN, with self-interaction taken out, traps its electron, and the hybrid binds it less than that study does, and by under 0.6 eV if at all, on a structure from that study. Whatever that state's energy, the charges +1 and −1 cross 2.36 eV above the valence-band top and 0.03 eV below the conduction-band bottom, so the donor level is at least that deep. (0/−1) isn't settled: at a charge of 0, the study in r²SCAN, with self-interaction taken out, traps its electron, and the hybrid binds it less than that study does, and by under 0.6 eV if at all, on a structure from that study. The charge of −1 may not be stable at all, since the state at a charge of 0 may lie lower.", "Counting from the valence-band top, the study from r²SCAN+rVV10's energies, in the same gap, has (+1/0) at 2.01 eV. That study's energy at a charge of 0 isn't plain r²SCAN's, whose self-interaction tends to spread a carrier. The trapped electron's energy is taken from its orbital, as calculated in the same structure without that carrier. Not all of that study's levels are settled.", "At a charge of +1, it has 3 Se at 2.61 Å and 1 Te at 2.74 Å, where Cd had 3 Se at 2.66 Å and 1 Te at 2.79 Å. At a charge of −1, it has 3 Se at 2.92 Å, 1 Mg at 3.21 Å, 1 Te at 3.21 Å and 1 Cd at 3.54 Å, where Cd had 3 Se at 2.66 Å and 1 Te at 2.79 Å, and lies 0.9 Å off the site.", "With self-interaction taken out, the study in r²SCAN traps an electron 0.38 eV from the conduction-band bottom, at a charge of 0. Methods can differ by half an eV or more on such a carrier, even on one structure.", "These further numbers aren't settled. A state at a charge of 0 isn't counted, since a carrier is bound less than in r²SCAN with its self-interaction taken out. If it is counted, then by HSE06's own states, at +1, 0 and −1, (+1/0) lies 0.01 eV inside the conduction band.", "No starting structure put a second electron into the first one's distortion, so a state with two may lie lower than any here, which would deepen its level or add one."]}, "run_times": {"this_property": ["Our DFT code, r²SCAN single point, 2 runs (8 atoms): 8 s (36 k-points) and 30 s (200 k-points) on 4 vCPUs.", "Our DFT code, r²SCAN single point with band energies (8 atoms, 36 k-points, bands at 106 k-points): 9 s on 16 vCPUs (AMD EPYC).", "Our DFT code, r²SCAN single point with band energies, 2 runs (8 atoms): 8 s (75 k-points, bands at 4 k-points) and 13 s (36 k-points, bands at 5 k-points) on 4 vCPUs.", "Our DFT code, HSE06 single point (8 atoms, 48 k-points): 44 s on 16 vCPUs (AMD EPYC).", "Our DFT code, r²SCAN DFPT Γ-point phonons, permittivity and Born charges with their ground state (8 atoms, 72 k-points, 7×7×7 k-mesh for the density and further k-points of its own for the field's response): 2.6 min on 16 vCPUs (AMD EPYC).", "pydefect, finite-size charge corrections, 19 runs: 2 to 4 s each on 4 vCPUs (AMD EPYC), summing to 58 s.", "Its runs, timed or not, include those on the perfect crystal, and the semilocal search for the defect's structures."]}}